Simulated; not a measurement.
{"formula": "CaLaAgF6", "space_group": "P3", "property": "electric field gradients and quadrupole couplings", "method": {"name": "r²SCAN", "program": "dft", "known_error": "In our tests on 74 crystals, 83 quadrupole couplings of various elements lay typically 10% from the measured ones, and within 25% four times in five, though small ones can be far off."}, "notes": ["The gradients are for atoms at rest. Vzz is the tensor's principal value of largest size. A coupling is the size of eQVzz/h, for the isotope's tabulated quadrupole moment Q (Stone, IAEA, INDC(NDS)-0833, 2021). A site's number counts its element's sites in the structure's order.", "The remaining notes are on the crystal's structure and ground state.", "r²SCAN puts Cu's and Ag's filled d levels too high, so such a compound's gap is typically 1 to 2 eV too narrow, and can close."], "structure": {"cell": {"a": 6.218, "c": 3.694}, "sites": [["Ag", "1a", 0, 0, 0], ["Ca", "1b", "1/3", "2/3", 0.398], ["La", "1c", "2/3", "1/3", 0.8902], ["F", "3d", 0.0885, 0.6808, 0.8964], ["F", "3d", 0.3902, 0.0828, 0.3924]], "relaxed_in": "r²SCAN", "starting_structure": "a calculated one, made by putting other elements into a structure from the Materials Project or the Crystallography Open Database and relaxing it with the learned potential PET-OMat"}, "values": {"sites": {"Ag": {"Vzz_1e21_V_per_m2": 8.71, "asymmetry": 0.0}, "Ca": {"Vzz_1e21_V_per_m2": -1.42, "asymmetry": 0.0, "isotope": "43Ca", "quadrupole_coupling_size_MHz": 1.4, "highest_NQR_line_MHz": 0.3}, "La": {"Vzz_1e21_V_per_m2": -1.8, "asymmetry": 0.0, "Vzz_axis": "along c", "isotope": "139La", "quadrupole_coupling_size_MHz": 8.95, "highest_NQR_line_MHz": 1.92}, "F1": {"Vzz_1e21_V_per_m2": 1.96, "asymmetry": 0.49}, "F2": {"Vzz_1e21_V_per_m2": -1.77, "asymmetry": 0.8}}}, "ground_state": {"method": "r²SCAN", "program": "dft", "energy_above_hull_meV_per_atom": 15, "magnetic_order": "none"}, "run_times": {"this_property": ["r²SCAN single point with electric field gradients (9 atoms, 288 k-points): 27 s on 4 vCPUs (Intel Xeon)."]}}